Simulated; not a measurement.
{"material": "amorphous SiO₂/largely crystalline HfO₂ with an oxide layer of 75% Na and 25% Mo", "family": "dipole layers between amorphous silica and largely crystalline hafnia", "design": {"dopant": "Na", "codopant": "Mo", "share": 25}, "added_cations_1e14_per_cm2": {"Mo": 1.81, "Na": 5.44}, "method": "Learned potentials made this structure. NEP89 quenched the two films, and PET-MAD relaxed them, and then, with every mass set to 25 u, melted the middle of the stack at 5000 K, held it at 3200 K for 4.5 ps, cooled it to 1400 K in 9 ps and then to 100 K, and relaxed it. r²SCAN at 500 eV (PAW, Γ point, dipole correction) then relaxed it for up to 12 steps, towards 0.12 eV/Å. Atoms tagged 0 stayed where the potentials put them, and those tagged 2 moved as one body. The undoped stacks' and crystalline oxides' values were calculated beforehand in the DFT code, with the same PAW files. A threshold shift is the vacuum step of a blank, which is the same stack with a layer of HfO₂, less this stack's.", "check_against_measurements": "This method missed its check: for six elements, differences between mean shifts were 0.32 V off, where 0.25 was allowed and predicting no change gives 0.44. That supports a large change's direction, and not its size. The other quantities are unchecked. No measured shift was compared for Mo. No measured shift was compared for Na.", "limits": "There is no silicon channel, gate metal or fixed charge, and the layer was put at the interface by hand. The potentials have no explicit long-range electrostatics. PET-MAD's energies favour large dipoles more than r²SCAN's do, so it probably exaggerates differences between layers. The slab's free faces can set its gap. The melt's height is fixed by an assumed volume for each oxide, which the added thickness mostly repeats.", "note": "This is one small glass. Its step scatters from glass to glass by 0.6 to 1.2 V, depending on the layer, so only the mean of many is a prediction. A state's shares are as the DFT code divides it among the atoms, and another division would give other shares.", "zero_of_the_shifts": "The blank only adds HfO₂ to HfO₂, which should shift nothing, yet its vacuum step lies 0.26 ± 0.05 V from that of the stack with no layer, for an unknown cause. So the zero of these shifts is unsure by about that much, and those from the blank were mostly more negative than the measured ones.", "threshold_shift_of_all_cells_V": {"mean": -1.388, "standard_error": 0.07, "cells": 127, "mean_from_the_stack_with_no_layer": -1.122}, "r2SCAN": {"vacuum_step_hafnia_less_silica_eV": 1.071, "slab_gap_eV": 2.808, "highest_filled_state_shares": {"Si": 0.0, "O": 0.93, "Hf": 0.06, "Na": 0.0, "Mo": 0.0}, "lowest_empty_state_shares": {"Si": 0.0, "O": 0.41, "Hf": 0.03, "Na": 0.01, "Mo": 0.56}, "threshold_shift_V": -2.923, "largest_force_left_eV_per_angstrom": 0.707, "dopants": {"Mo": {"effective_coordination_number": 3.99, "oxygen_bond_angstrom": 1.771, "share_of_its_oxygens_on_Si": 0.0, "share_of_its_oxygens_on_Hf": 0.62}, "Na": {"effective_coordination_number": 4.66, "oxygen_bond_angstrom": 2.433, "share_of_its_oxygens_on_Si": 0.6, "share_of_its_oxygens_on_Hf": 0.36}}, "Si_O_Si_bridges": 46, "oxygens_on_one_Si": 4, "O_O_bonds": 0}, "structure_from_the_learned_potentials": {"cell_angstrom": [10.5, 10.5, 29.0], "elements": "Si Si Si O O O O O Si O O O O O O O O O Si O Si O O O Si O O O O O Si O Si O O Si Si O Si Si Si O O O Si O O O Si O O Si O Si Si O O O O O O O O Si O O O Si Si O Si Si Hf O O Hf Hf O Hf O O O O O O Hf O Hf O Hf Hf O O Hf Hf O O O O Hf O O Hf O O O O Hf Hf Hf O Hf O O O O O Hf O O O O O Hf O Hf Hf O Hf O O O Hf O Hf O O O O O Hf O O O O Na O O O Na Mo Mo O O Na O O O Na Na Na", "tags": "10100011001001011011010010101011010110001111011001101101000110010101100012212221222112122222121212221112112111221111212111212122111122222121112111111111111111111", "positions_angstrom": [[6.14, 7.462, 11.39], [5.356, 6.507, 5.999], [5.546, 1.639, 9.381], [4.18, 5.397, 5.838], [1.628, 4.806, 5.766], [1.114, 8.47, 7.933], [4.746, 2.41, 10.568], [4.896, 3.292, 13.169], [8.049, 5.33, 6.21], [6.78, 2.412, 8.663], [0.158, 1.327, 12.551], [6.089, 2.103, 6.146], [2.906, 4.525, 8.062], [2.908, 1.737, 12.435], [0.042, 10.028, 6.134], [8.568, 2.898, 12.553], [7.447, 6.623, 11.394], [6.75, 5.894, 5.405], [2.806, 5.616, 9.271], [6.385, 8.94, 12.064], [1.043, 8.726, 6.34], [5.447, 7.914, 9.94], [2.514, 9.02, 5.781], [9.442, 9.755, 8.467], [0.43, 1.862, 9.607], [4.476, 9.098, 7.685], [5.012, 6.7, 12.344], [7.927, 3.803, 6.719], [1.85, 9.84, 12.553], [8.487, 1.21, 6.916], [0.287, 4.716, 10.462], [1.57, 0.945, 10.364], [0.017, 8.71, 9.09], [0.243, 4.836, 12.055], [3.513, 2.834, 6.125], [1.624, 0.855, 12.026], [9.114, 1.621, 11.873], [0.571, 7.324, 5.68], [4.574, 1.642, 6.498], [4.758, 7.742, 8.519], [4.493, 2.106, 12.19], [9.483, 1.662, 10.259], [6.109, 0.281, 10.081], [5.459, 0.83, 12.537], [0.358, 5.767, 6.119], [0.939, 3.354, 9.885], [0.754, 9.0, 10.473], [5.62, 6.753, 7.581], [9.351, 6.058, 8.645], [1.334, 5.847, 9.925], [9.316, 4.916, 9.791], [4.083, 9.208, 6.104], [3.687, 5.298, 10.606], [0.868, 5.847, 13.203], [9.804, 0.37, 7.338], [9.587, 7.446, 9.391], [4.896, 7.964, 5.379], [0.142, 5.61, 7.74], [4.504, 1.344, 8.103], [8.1, 0.327, 11.927], [2.519, 5.725, 13.041], [0.369, 1.413, 8.042], [4.37, 0.25, 5.68], [3.525, 6.3, 11.905], [9.456, 5.36, 5.384], [2.842, 7.716, 11.419], [3.315, 7.041, 8.685], [1.473, 8.443, 11.833], [6.538, 10.482, 11.661], [8.207, 6.273, 7.531], [3.06, 4.377, 6.438], [7.349, 2.369, 7.127], [5.127, 3.637, 15.157], [9.939, 5.282, 23.564], [6.442, 8.089, 23.62], [8.042, 10.328, 19.378], [1.192, 9.24, 23.189], [9.941, 0.032, 23.566], [8.189, 3.989, 23.193], [4.44, 3.608, 18.413], [1.191, 7.77, 21.798], [1.189, 5.246, 21.606], [2.939, 5.282, 23.56], [10.043, 1.239, 19.955], [2.921, 1.278, 19.951], [2.941, 1.406, 22.09], [9.748, 3.418, 16.394], [8.192, 9.239, 23.193], [6.437, 2.839, 23.621], [6.44, 1.403, 22.095], [1.19, 3.99, 23.188], [8.188, 2.518, 21.807], [7.42, 4.222, 17.643], [2.941, 6.656, 22.09], [8.05, 5.203, 19.418], [4.699, 10.495, 21.608], [8.154, 9.651, 14.668], [2.941, 8.092, 23.616], [4.696, 5.246, 21.608], [4.691, 3.99, 23.191], [1.563, 3.575, 18.348], [2.956, 5.899, 19.995], [1.292, 10.44, 19.511], [8.191, 7.769, 21.804], [10.119, 8.336, 16.232], [4.728, 6.639, 17.99], [8.19, 5.243, 21.61], [10.122, 7.6, 18.164], [8.462, 4.946, 16.062], [3.035, 2.249, 17.778], [4.693, 7.77, 21.802], [9.938, 1.404, 22.093], [6.992, 4.463, 14.889], [4.437, 5.587, 15.436], [6.016, 2.321, 16.263], [6.49, 6.439, 19.988], [8.19, 10.494, 21.611], [6.334, 2.521, 18.3], [6.44, 5.28, 23.567], [3.328, 8.129, 16.011], [8.197, 1.455, 18.1], [1.131, 6.391, 17.93], [1.189, 10.495, 21.606], [10.085, 2.428, 18.155], [9.944, 8.092, 23.616], [4.618, 10.205, 19.54], [4.694, 9.24, 23.191], [1.188, 2.519, 21.799], [1.108, 5.161, 19.483], [6.494, 3.91, 19.85], [6.419, 1.208, 19.955], [9.746, 3.988, 19.365], [6.442, 6.654, 22.094], [4.691, 2.52, 21.801], [9.94, 6.655, 22.092], [6.441, 0.03, 23.569], [2.942, 0.032, 23.559], [2.871, 9.232, 19.293], [2.938, 2.842, 23.614], [10.072, 9.261, 19.281], [4.859, 5.26, 19.54], [8.059, 9.194, 17.535], [9.941, 2.842, 23.618], [3.293, 2.956, 15.955], [4.654, 0.904, 17.925], [1.855, 4.959, 16.189], [1.202, 1.082, 17.799], [8.597, 6.392, 17.647], [9.912, 6.466, 19.956], [5.908, 0.084, 15.996], [8.333, 8.446, 15.879], [4.692, 7.159, 16.298], [6.344, 9.264, 19.433], [8.292, 6.847, 15.001], [10.271, 3.081, 14.151], [0.533, 7.427, 12.69], [6.134, 8.165, 15.922], [0.274, 5.382, 14.577], [7.226, 4.653, 12.547], [2.928, 10.176, 9.091], [8.635, 7.952, 12.82]]}, "structure_after_r2SCAN": {"cell_angstrom": [10.5, 10.5, 29.0], "elements": "Si Si Si O O O O O Si O O O O O O O O O Si O Si O O O Si O O O O O Si O Si O O Si Si O Si Si Si O O O Si O O O Si O O Si O Si Si O O O O O O O O Si O O O Si Si O Si Si Hf O O Hf Hf O Hf O O O O O O Hf O Hf O Hf Hf O O Hf Hf O O O O Hf O O Hf O O O O Hf Hf Hf O Hf O O O O O Hf O O O O O Hf O Hf Hf O Hf O O O Hf O Hf O O O O O Hf O O O O Na O O O Na Mo Mo O O Na O O O Na Na Na", "tags": "10100011001001011011010010101011010110001111011001101101000110010101100012212221222112122222121212221112112111221111212111212122111122222121112111111111111111111", "positions_angstrom": [[6.12, 7.596, 11.406], [5.356, 6.507, 5.999], [5.521, 1.696, 9.383], [4.18, 5.397, 5.838], [1.628, 4.806, 5.766], [1.114, 8.47, 7.933], [4.751, 2.518, 10.547], [5.06, 3.574, 13.073], [8.049, 5.33, 6.21], [6.78, 2.412, 8.663], [0.183, 1.32, 12.506], [6.089, 2.103, 6.146], [2.906, 4.525, 8.062], [2.993, 1.894, 12.454], [0.042, 10.028, 6.134], [8.444, 2.766, 12.364], [7.518, 6.921, 11.367], [6.75, 5.894, 5.405], [2.803, 5.618, 9.271], [6.156, 9.077, 12.109], [1.043, 8.726, 6.34], [5.425, 7.997, 9.93], [2.514, 9.02, 5.781], [9.442, 9.755, 8.467], [0.494, 1.829, 9.608], [4.476, 9.098, 7.685], [5.026, 6.74, 12.285], [7.927, 3.803, 6.719], [2.027, 9.95, 12.472], [8.487, 1.21, 6.916], [0.264, 4.74, 10.5], [1.71, 1.026, 10.364], [0.017, 8.71, 9.09], [0.146, 4.995, 12.075], [3.513, 2.834, 6.125], [1.709, 0.989, 12.041], [9.158, 1.523, 11.797], [0.571, 7.324, 5.68], [4.574, 1.642, 6.498], [4.758, 7.742, 8.519], [4.578, 2.322, 12.213], [9.552, 1.508, 10.207], [6.016, 0.318, 10.109], [5.558, 1.05, 12.561], [0.358, 5.767, 6.119], [0.86, 3.346, 9.96], [0.751, 9.091, 10.455], [5.62, 6.753, 7.581], [9.351, 6.058, 8.645], [1.33, 5.832, 9.923], [9.294, 4.93, 9.8], [4.083, 9.208, 6.104], [3.697, 5.321, 10.588], [0.864, 6.018, 13.168], [9.804, 0.37, 7.338], [9.61, 7.436, 9.39], [4.896, 7.964, 5.379], [0.142, 5.61, 7.74], [4.504, 1.344, 8.103], [8.13, 0.212, 11.877], [2.497, 5.808, 12.968], [0.369, 1.413, 8.042], [4.37, 0.25, 5.68], [3.534, 6.364, 11.86], [9.456, 5.36, 5.384], [2.88, 7.793, 11.335], [3.315, 7.041, 8.685], [1.535, 8.568, 11.785], [6.52, 10.576, 11.693], [8.207, 6.273, 7.531], [3.06, 4.377, 6.438], [7.349, 2.369, 7.127], [5.726, 4.147, 14.954], [10.535, 6.002, 23.442], [7.038, 8.809, 23.498], [8.658, 11.007, 19.296], [1.789, 9.96, 23.066], [10.537, 0.752, 23.443], [8.786, 4.71, 23.071], [5.044, 4.229, 18.36], [1.787, 8.49, 21.676], [1.785, 5.966, 21.484], [3.536, 6.002, 23.438], [10.612, 1.914, 19.846], [3.525, 1.988, 19.813], [3.537, 2.126, 21.968], [10.231, 3.986, 16.393], [8.789, 9.959, 23.071], [7.034, 3.56, 23.498], [7.036, 2.123, 21.973], [1.786, 4.71, 23.066], [8.784, 3.239, 21.684], [7.872, 4.907, 17.46], [3.538, 7.376, 21.968], [8.627, 5.87, 19.281], [5.295, 11.216, 21.485], [8.517, 10.423, 14.748], [3.538, 8.812, 23.493], [5.292, 5.966, 21.486], [5.287, 4.71, 23.068], [2.136, 4.258, 18.253], [3.545, 6.591, 19.86], [1.921, 11.106, 19.407], [8.788, 8.489, 21.682], [10.557, 8.914, 15.966], [5.181, 7.151, 17.771], [8.786, 5.963, 21.488], [10.649, 8.269, 18.025], [9.007, 5.559, 15.886], [3.628, 2.926, 17.729], [5.289, 8.49, 21.68], [10.535, 2.124, 21.971], [7.771, 4.763, 14.602], [5.555, 6.187, 15.17], [6.667, 2.862, 16.036], [7.062, 7.11, 19.825], [8.786, 11.214, 21.488], [6.93, 3.169, 18.165], [7.036, 6.0, 23.445], [3.78, 8.35, 15.591], [8.793, 2.066, 17.949], [1.652, 7.055, 17.752], [1.785, 11.215, 21.484], [10.698, 3.095, 18.112], [10.54, 8.812, 23.494], [5.247, 10.913, 19.437], [5.29, 9.96, 23.069], [1.785, 3.239, 21.677], [1.698, 5.89, 19.356], [7.12, 4.559, 19.724], [7.021, 1.903, 19.823], [10.33, 4.687, 19.275], [7.038, 7.374, 21.972], [5.287, 3.241, 21.679], [10.536, 7.375, 21.97], [7.037, 0.75, 23.447], [3.538, 0.753, 23.437], [3.505, 9.94, 19.149], [3.535, 3.562, 23.492], [10.719, 9.958, 19.112], [5.451, 5.917, 19.43], [8.684, 9.628, 17.56], [10.537, 3.562, 23.495], [3.959, 3.682, 15.89], [5.255, 1.596, 17.798], [2.008, 5.298, 16.109], [1.815, 1.754, 17.698], [9.222, 6.961, 17.49], [10.496, 7.202, 19.812], [6.198, 0.694, 15.853], [8.777, 9.089, 15.828], [5.252, 7.69, 16.094], [6.958, 9.961, 19.352], [8.479, 7.517, 14.964], [8.774, 2.563, 14.773], [0.569, 7.58, 12.611], [6.489, 8.962, 15.933], [0.318, 5.837, 14.613], [7.951, 4.926, 12.259], [3.491, 10.042, 9.803], [8.623, 8.272, 12.838]]}, "run_times": ["melt and quench of 2 cells with the learned potential PET-MAD, 64 runs (161 atoms): 1,928 to 7,036 s each on 4 vCPUs (AMD EPYC, Intel Xeon).", "r²SCAN relaxation, 127 runs (161 atoms): 103 to 718 s each on 16 vCPUs (AMD EPYC, Intel Xeon).", "HSE06 single point, 4 runs (161 atoms): 745 to 790 s each on 16 vCPUs (AMD EPYC, Intel Xeon)."]}